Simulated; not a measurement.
{"formula": "Ca3Ag6Sn5", "space_group": "Immm", "property": "Mössbauer parameters", "of": {"nucleus": "119Sn"}, "method": {"name": "r²SCAN", "program": "dft", "known_error": "In our tests its isomer shifts missed 27 measured ones by 0.12 mm/s on average, and its splittings were typically a quarter off, and too large for tin(II)."}, "notes": ["The parameters are for atoms at rest. Velocities are for the γ ray of 23.87 keV. The splitting has the sign of eQVzz, for the excited level's tabulated quadrupole moment Q of −132 mb (Stone, IAEA, INDC(NDS)-0833, 2021). A site's number counts its element's sites in the structure's order.", "The isomer shift is against CaSnO₃ or SnO₂, from the density at the nucleus by a straight line that is fitted to the measured shifts of 27 sites. How well it ranks similar crystals hasn't been tested.", "Spin–orbit coupling is left out, which can move the gradients at and beside Sn. In our tests it moved some heavy elements' by next to nothing, and Bi's in Bi₂Se₃ by over half.", "The remaining notes are on the crystal's structure and ground state.", "r²SCAN puts grey tin, the reference for Sn, about 0.1 eV per atom too far below white tin, the metal (against the real difference in Mehl et al., arXiv:2010.07168). So a metal's formation energy can be about 0.1 eV too high for each Sn atom, as our fit to measured intermetallics also finds, with a wide scatter. That changes its energy above the hull only where elemental Sn is a competing phase."], "structure": {"cell": {"a": 4.663, "b": 10.197, "c": 13.647}, "sites": [["Ca", "2a", 0, 0, 0], ["Ca", "4i", 0, 0, 0.3043], ["Ag", "4h", 0, 0.1875, 0.5], ["Ag", "8l", 0, 0.2817, 0.131], ["Sn", "2d", 0.5, 0, 0.5], ["Sn", "8l", 0, 0.3584, 0.335]], "relaxed_in": "r²SCAN", "starting_structure": "a calculated one from the Alexandria database"}, "values": {"sites": {"Sn1": {"isomer_shift_mm_per_s": 1.85, "quadrupole_splitting_mm_per_s": 0.35, "Vzz_1e21_V_per_m2": -3.8, "asymmetry": 0.77, "Vzz_axis": "along c"}, "Sn2": {"isomer_shift_mm_per_s": 1.98, "quadrupole_splitting_mm_per_s": -1.05, "Vzz_1e21_V_per_m2": 12.4, "asymmetry": 0.32, "Vzz_axis": "at 68° to its shortest bond (to Ag)"}}, "mean_isomer_shift_mm_per_s": 1.95}, "ground_state": {"method": "r²SCAN", "program": "dft", "energy_above_hull_meV_per_atom": 11, "magnetic_order": "none"}, "notes_on_the_results": {"notes": ["At Sn1, a coarser mesh of k-points changes the quadrupole splitting by 0.03 mm/s.", "By Löwdin's projections, Sn1's valence shell holds 1.55 s and 3.41 p electrons, of which the p orbital along the axis of Vzz holds 1.15 electrons, and the two across it 1.13 each on average; Sn2's valence shell holds 1.51 s and 3.22 p electrons, of which the p orbital along the axis of Vzz holds 0.92 electrons, and the two across it 1.15 each on average. These counts move charge from anions to cations, so they compare only between sites with like neighbours, and to about 0.03 electron. In our tests such counts followed large changes of a gradient, but not always those of about 10%. In a few test crystals an s electron was worth about +3.6 mm/s of shift, and a p electron −0.4."]}, "run_times": {"this_property": ["r²SCAN single point with electric field gradients, 2 runs (14 atoms): 14 s (288 k-points) and 22 s (675 k-points) on 16 vCPUs (AMD EPYC).", "r²SCAN single point (14 atoms, 288 k-points): 17 s on 16 vCPUs (AMD EPYC).", "Together these used 14 vCPU-minutes."]}}